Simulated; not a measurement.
{"formula": "Sr2MoO5", "space_group": "C2/m", "property": "Bader charges", "method": {"name": "r²SCAN, with Bader's analysis of the density", "program": "our DFT code", "known_error": "In our tests on over 100 crystals, our DFT code's and VASP's mean charges of an element differed by 0.01 e in the median, and by about 0.3 e at most, in perchlorates, where our DFT code's match a calculation with all the electrons."}, "notes": ["Sites are numbered by element in the order of the structure's list, and are given only where an element's atoms differ by 0.05 e or more.", "A Bader charge is not an oxidation state: in a salt it's usually smaller, and in an alloy it also counts how the atoms share the space.", "Our own script averages the atoms' charges, and gives any maximum of the density on a bond between two like atoms of a non-metal or metalloid to those atoms.", "The remaining notes are on the crystal's structure and ground state.", "The gap in r²SCAN is typically 20 to 30% too narrow, by our tests."], "structure": {"cell": {"a": 12.804, "b": 6.068, "c": 7.464, "beta": 108.53}, "sites": [["Sr", "4i", 0.015, 0, 0.7727], ["Sr", "4i", 0.3548, 0, 0.9029], ["Mo", "4i", 0.3154, 0, 0.3677], ["O", "4g", 0, 0.2458, 0], ["O", "4i", 0.1859, 0, 0.4019], ["O", "4i", 0.4146, 0, 0.5932], ["O", "8j", 0.1757, 0.2664, 0.7727]], "relaxed_in": "r²SCAN", "starting_structure": "a calculated one from the Open Quantum Materials Database"}, "values": {"mean_charges_e": {"Sr": 1.61, "Mo": 2.69, "O": -1.18}, "charges_of_unlike_sites_e": {"O1": -1.46, "O2": -1.09, "O3": -1.07, "O4": -1.15}, "mean_basin_volumes_Å3": {"Sr": 18.7, "Mo": 11.0, "O": 17.8}}, "ground_state": {"method": "r²SCAN", "program": "our DFT code", "energy_above_hull_meV_per_atom": 93, "magnetic_order": "none"}, "run_times": {"this_property": ["Our DFT code, r²SCAN single point with Bader charges (16 atoms, 135 k-points): 8 s on 16 vCPUs (AMD EPYC)."]}}